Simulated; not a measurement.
{"formula": "Ta3Pt", "space_group": "Pm-3n", "property": "relaxed structure and formation energy", "method": {"name": "r²SCAN", "program": "our DFT code", "known_error": "On alloys and other crystals with few anions or none in our tests, it missed measured formation enthalpies by 0.05 eV per atom and volumes by 1.5% on average. Its competing phases and elements may have used one too. Put on one zero, their energies agreed within 0.13 meV per atom in nine of ten, but about one magnetic run in fifty ended in another state."}, "notes": ["A learned potential took the relaxation's first steps, and DFT finished it. No distortion of lower symmetry was looked for, except any that an order of spins or orbitals brings, so the crystal may be unstable against one.", "The values with spin–orbit coupling rest on a further run, with no atom moved. All the others leave it out. In our tests on six compounds, our DFT code and VASP differed by 0.01 eV per atom on average in the coupling's effect on the formation energy.", "The hull is built from a list of measured and predicted phases of these elements, in the same method. Most of those were relaxed by a learned potential and then loosely by DFT, which in a few left the potential's cell as it was.", "In our tests the cohesive energies of 22 transition metals missed by 0.4 eV per atom on average, and a compound carries its elements' errors in proportion.", "The states at the Fermi level are averaged over about 0.1 eV.", "The formation energy is relative to bcc Ta and fcc Pt."], "values": {"formation_energy_eV_per_atom": -0.46, "energy_above_hull_meV_per_atom": 0, "cohesive_energy_eV_per_atom": 7.85, "band_gap_eV": 0.0, "states_at_fermi_level_per_eV_per_atom": 1.23, "unenhanced_sommerfeld_coefficient_mJ_per_K2_per_mol_of_atoms": 2.89, "density_g_per_cm3": 17.8, "volume_Å3_per_atom": 17.21, "magnetic_order": "none", "formation_energy_with_spin_orbit_eV_per_atom": -0.479, "band_gap_with_spin_orbit_eV": 0.0, "states_at_fermi_level_with_spin_orbit_per_eV_per_atom": 1.1, "dimensions_of_bonding": 3, "is_polar": false, "nearest_neighbours_Å": {"Ta–Ta": 2.58, "Ta–Pt": 2.89}, "neighbours": {"Ta": "10 Ta (2 at 2.58 and 8 at 3.16 Å) and 4 Pt at 2.89 Å", "Pt": "12 Ta at 2.89 Å [icosahedron]"}, "lowest_mixture_of_other_formulas": [{"formula": "Ta13Pt3", "space_group": "Pmmm", "share_of_atoms": 0.571, "formation_energy_eV_per_atom": -0.381, "structure_is_from": "our own calculations"}, {"formula": "Ta2Pt", "space_group": "P4_2/mnm", "share_of_atoms": 0.429, "formation_energy_eV_per_atom": -0.532, "structure_is_by_analogy": true}], "energy_above_that_mixture_meV_per_atom": -14}, "measured": ["Measured: band gap 0 eV (A15, a metal, no gap)."], "structure": {"cell": {"a": 5.164}, "sites": [["Ta", "6c", 0.25, 0, 0.5], ["Pt", "2a", 0, 0, 0]], "relaxed_in": "r²SCAN", "before_relaxation": {"source": "a calculated one from the Alexandria database", "space_group": "Pm-3n", "cell": {"a": 5.192}, "sites": [["Ta", "6c", 0.25, 0, 0.5], ["Pt", "2a", 0, 0, 0]]}}, "notes_on_the_results": {"notes": ["Learned potentials relaxed some other structures of this formula and put them higher, and DFT didn't calculate them. The nearest are in space groups Pm-3m and Fm-3m, and are estimated to lie about 200 and 210 meV per atom higher.", "The relaxed crystal is itself among the listed phases, one built by analogy with a form of Nb₃Pt.", "No lower state came from starting with parallel or opposed spins."]}, "run_times": {"relaxation_and_ground_state": ["The learned potential PET-MAD, first guess at the structure, which DFT may not use (8 atoms): 11 s on 4 vCPUs (AMD EPYC).", "Our DFT code, r²SCAN single point, 13 runs: from 6 s (8 atoms, 256 k-points, light settings) to 42 s (16 atoms, 128 k-points, spin-polarised, light settings) on 4 vCPUs (AMD EPYC), summing to 2.8 min.", "Our DFT code, r²SCAN single point, 3 runs (16 atoms, 128 k-points, spin-polarised, light settings): 9 to 12 s each on 16 vCPUs (AMD EPYC), summing to 32 s.", "Our DFT code, r²SCAN relaxation (8 atoms, 7×7×7 k-mesh, 5 steps): 10 s on 4 vCPUs (AMD EPYC).", "Our DFT code, r²SCAN single point with band energies (8 atoms, 500 k-points, bands at 78 k-points): 10 s on 4 vCPUs (AMD EPYC).", "Our DFT code, r²SCAN single point with density of states (8 atoms, 128 k-points, 1,024-point k-mesh for the density of states): 8 s on 4 vCPUs (AMD EPYC).", "Our DFT code, r²SCAN+SOC single point with density of states (8 atoms, 128 k-points, 1,024-point k-mesh for the density of states): 10 s on 16 vCPUs (AMD EPYC).", "Together these used 25 vCPU-minutes."]}}